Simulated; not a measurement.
{"formula": "Mn2FeRu", "space_group": "I4/mmm", "property": "magnetocrystalline anisotropy and orbital moments", "method": {"name": "r²SCAN with spin–orbit coupling, in the projected form, by second variation, summed by tetrahedra", "program": "dft", "known_error": "On 20 ferromagnetic metals in our tests, given their measured structures and orders, it had the measured easy direction for 16 and the anisotropy constant within a factor of two for 10, but another order can reverse its sign. r²SCAN has no unique form for spins that can tilt. On 60 random magnets with small cells, in the DFT code but with smearing, older PAW data and coarser k-meshes, the spin–orbit part in its multicollinear form, which we trust less, differed from the projected form's by a median of 21%, and had the other sign for 6. In the projected form, second variation came within 10% of self-consistent runs for 56 of the 58 of those that had both."}, "notes": ["The anisotropy is for 0 K, and includes the dipolar energy. We haven't tested the orbital moments against measurements.", "The remaining notes are on the crystal's structure and ground state.", "r²SCAN puts the magnetic metals Cr, Fe and Co too low in energy beside many of their compounds, so one that has been made can seem unstable, most of all where that element is among its competing phases.", "r²SCAN can give a metal moments that are too large, or that the real one lacks, and can choose the wrong order.", "r²SCAN's large moments on Mn made several metals' volumes over 5% too large in our tests."], "caution": "The crystal's structure or ground state is in some doubt; see the notes after the results.", "values": {"anisotropy_constant_MJ_per_m3": 0.76, "anisotropy_energy_meV_per_magnetic_atom": 0.082, "easy_axis": "a", "hard_axis": "c", "direction_is_clear_of_the_k_point_error": true, "orbital_moments_μB": {"spins along a": {"Mn": 0.021, "Fe": 0.063, "Ru": 0.023}, "spins along b": {"Mn": 0.017, "Fe": 0.042, "Ru": 0.01}}}, "structure": {"cell": {"a": 3.676, "c": 7.714}, "sites": [["Mn", "4d", 0, 0.5, 0.25], ["Fe", "2a", 0, 0, 0], ["Ru", "2b", 0, 0, 0.5]], "relaxed_in": "r²SCAN", "starting_structure": "a calculated one from the Alexandria database"}, "ground_state": {"method": "r²SCAN", "program": "dft", "energy_above_hull_meV_per_atom": 76, "magnetic_order": "antiferromagnetic"}, "notes_on_the_results": {"notes": ["In the calculated order, spins are opposed in all of the Mn–Mn pairs at 2.60 Å and in half of the Fe–Mn pairs at 2.66 Å. The real crystal's pattern can be another.", "Spin–orbit coupling is added to the collinear state by second variation. In r²SCAN the spin moments within atomic spheres are Mn ±3.44, Fe ±2.63, Ru ±0.29 μB. The magnetic atoms are taken to be those of Mn and Fe.", "The easiest direction is a. Spins along b cost 0.082 meV per magnetic atom more, and along c, the hardest, 0.099. The barrier between the first two is K = 0.76 MJ/m³, to within about 0.05 from the k-points and how they are summed. The order has less symmetry than the crystal, and these directions are for one of its domains.", "In meV per magnetic atom, the energy along b less that along a is made of +0.161 from spin–orbit coupling in second variation with smearing, −0.004 from removing the smearing and −0.076 from the dipolar fields between the atoms (without a sample's shape). Half the change in each element's spin–orbit energy is Mn −0.020, Fe +0.249, Ru −0.073. That splits what two elements cause together equally between them, and would add up to the first part if second order were exact.", "Orbital moments are means over a site's atoms, projected on orthogonalised (Löwdin) atomic orbitals, in second variation, and positive where parallel to the atom's spin.", "The dipolar part is summed over the spin density of the run without spin–orbit coupling. It leaves out each atom's field on itself, taking an atom to be all the points that lie nearest to it. With touching spheres as the atoms, it would be −0.074 meV per magnetic atom, in place of −0.076.", "In its projected form, r²SCAN sees the spin density only along the direction that is being tested, so a tilt of the spins away from that direction has no exchange field.", "The finest k-mesh has 3,920 points. The directions' energies are summed on it by tetrahedra, which have no smearing but converge more slowly with the k-mesh. The density, the spin and orbital moments and the elements' shares have a Gaussian smearing of 0.1 eV. The PAW data and the cutoff, of 561 eV, are the defaults of the DFT code.", "The remaining notes are on the crystal's structure and ground state.", "In its magnetic order, a distortion strains the crystal by up to 2.7%, which is averaged out in the structure that is given."]}, "run_times": {"this_property": ["r²SCAN single point (8 atoms, 490 k-points, spin-polarised): 46 s on 4 vCPUs (Intel Xeon).", "NumPy and SciPy, dipolar sum over the spin density: 6 s on 4 vCPUs (Intel Xeon).", "r²SCAN single point with force-theorem magnetic anisotropy, continued from the converged state (8 atoms, 490 k-points, 3,920-point k-mesh for the non-self-consistent bands, spin-polarised): 11 min on 4 vCPUs (Intel Xeon).", "Together these used 48 vCPU-minutes."]}}